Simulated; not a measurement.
{"formula": "La2AuP2O", "space_group": "C2/m", "property": "vacancy", "of": {"defect": "O vacancy", "charge": 0}, "method": {"name": "r²SCAN supercell, relaxed in a fixed cell", "program": "dft", "known_error": "In 25 pure metals the vacancy's energy was 0.3 eV from the measured one on average and up to 1.1 eV off, and O's in twelve oxides 0.8 eV and up to 1.9; no alloy or metallic compound was checked, and of magnetic compounds only two oxides, whose O vacancies were 0.3 and 0.9 eV too high."}, "notes": ["It is in a supercell of 60 atoms that repeats every 10.1 Å.", "Its cell was run without spin, so no moment was looked for.", "In the compound the chemical potential of O is at most its element's, and wherever it is lower, the vacancy costs less by as much.", "The values leave out spin–orbit coupling."], "caution": "The crystal's structure or ground state is in some doubt; see the notes after the results.", "structure": {"cell": {"a": 15.456, "b": 4.281, "c": 10.099, "beta": 130.46}, "sites": [["La", "4i", 0.1323, 0, 0.4522], ["La", "4i", 0.174, 0, 0.1147], ["Au", "4i", 0.413, 0, 0.2023], ["P", "4i", 0.1456, 0, 0.7674], ["P", "4i", 0.4537, 0, 0.8585], ["O", "4i", 0.2767, 0, 0.4243]], "relaxed_in": "r²SCAN", "starting_structure": "a calculated one from the Materials Project"}, "values": {"formation_energy_with_its_atom_put_in_its_element_eV": 6.19, "the_same_with_no_atom_moved_eV": 6.57, "element_as": "O₂ molecules", "change_of_net_moment_muB": null}, "ground_state": {"method": "r²SCAN", "program": "dft", "energy_above_hull_meV_per_atom": 0, "magnetic_order": "none"}, "notes_on_the_results": {"notes": ["Relaxing moves the nearest atoms: 4 La by 0.15 Å outwards on average.", "A learned potential (PET-OMat) gave DFT its first guess, and found no other low minimum by pushing the atoms around this vacancy.", "The remaining notes are on the crystal's structure and ground state.", "The ground state's bands, in r²SCAN, touch or overlap only slightly, and that functional can close a real gap."]}, "run_times": {"this_property": ["The learned potential PET-OMat, relaxations of a supercell with a vacancy (59 atoms, 1 defect position): 28 s on 16 vCPUs (AMD EPYC).", "r²SCAN relaxation in a fixed cell, 2 runs (16 k-points): 57 s (60 atoms, 5 steps) and 75 s (59 atoms, 7 steps) on 16 vCPUs (AMD EPYC).", "r²SCAN single point, 3 runs: from 38 s (59 atoms, 16 k-points) to 2.7 min (59 atoms, 120 k-points) on 16 vCPUs (AMD EPYC), summing to 4.2 min.", "r²SCAN single point (12 atoms, 80 k-points): 12 s on 4 vCPUs (AMD EPYC).", "Together these used 1.8 vCPU-hours.", "Its runs, timed or not, include those on the perfect crystal, but not any shared ones behind its element's energy."]}}